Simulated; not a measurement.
{"formula": "Sc4RuRh3", "space_group": "Pmmm", "property": "relaxed structure and formation energy", "method": {"name": "r²SCAN", "program": "dft", "known_error": "On alloys and other crystals with few anions or none in our tests, it missed measured formation enthalpies by 0.05 eV per atom and volumes by 1.5% on average. Its competing phases and elements may have used one too. Put on one zero, their energies agreed within 0.13 meV per atom in nine of ten, but about one magnetic run in fifty ended in another state."}, "notes": ["A learned potential took the relaxation's first steps, and DFT finished it. No distortion of lower symmetry was looked for, except any that an order of spins or orbitals brings, so the crystal may be unstable against one.", "The hull is built from a list of measured and predicted phases of these elements, in the same method. Most of those were relaxed by a learned potential and then loosely by DFT, which in a few left the potential's cell as it was.", "In our tests the cohesive energies of 22 transition metals missed by 0.4 eV per atom on average, and a compound carries its elements' errors in proportion.", "The states at the Fermi level are averaged over about 0.1 eV.", "A label such as Sc1 counts that element's sites, in the structure's order.", "The formation energy is relative to hcp Sc (ferromagnetic in r²SCAN, unlike the real metal; the moments lower that metal by about 40 meV per Sc atom), hcp Ru and fcc Rh."], "values": {"formation_energy_eV_per_atom": -0.978, "energy_above_hull_meV_per_atom": 0, "cohesive_energy_eV_per_atom": 5.82, "band_gap_eV": 0.0, "states_at_fermi_level_per_eV_per_atom": 0.3, "unenhanced_sommerfeld_coefficient_mJ_per_K2_per_mol_of_atoms": 0.7, "density_g_per_cm3": 7.44, "volume_Å3_per_atom": 16.44, "magnetic_order": "none", "dimensions_of_bonding": 3, "is_polar": false, "nearest_neighbours_Å": {"Sc–Ru": 2.74, "Sc–Rh": 2.76}, "neighbours": {"Sc1": "4 Ru at 2.78 Å, 4 Rh at 2.79 Å and 6 Sc (4 at 3.17 and 2 at 3.21 Å)", "Sc2": "8 Rh (4 at 2.76 and 4 at 2.78 Å) and 6 Sc (2 at 3.21 and 4 at 3.23 Å)", "Sc3": "2 Ru at 2.74 Å, 6 Rh (4 at 2.78 and 2 at 2.80 Å) and 6 Sc (2 at 3.17, 2 at 3.21 and 2 at 3.23 Å)", "Ru": "8 Sc (4 at 2.74 and 4 at 2.78 Å), 2 Ru at 3.21 Å and 4 Rh at 3.21 Å", "Rh1": "8 Sc (4 at 2.78 and 4 at 2.80 Å) and 6 Rh (4 at 3.19 and 2 at 3.21 Å)", "Rh2": "8 Sc (2 at 2.76, 4 at 2.78 and 2 at 2.79 Å), 4 Rh (2 at 3.19 and 2 at 3.21 Å) and 2 Ru at 3.21 Å"}, "lowest_mixture_of_other_formulas": [{"formula": "Sc6RuRh5", "space_group": "Cmmm", "share_of_atoms": 0.5, "formation_energy_eV_per_atom": -1.016, "structure_is_from": "Alexandria"}, {"formula": "Sc3RuRh2", "space_group": "P-3m1", "share_of_atoms": 0.5, "formation_energy_eV_per_atom": -0.939, "structure_is_by_analogy": true}], "energy_above_that_mixture_meV_per_atom": 0}, "structure": {"cell": {"a": 3.209, "b": 4.53, "c": 9.046}, "sites": [["Sc", "1a", 0, 0, 0], ["Sc", "1c", 0, 0, 0.5], ["Sc", "2r", 0, 0.5, 0.246], ["Ru", "1f", 0.5, 0.5, 0], ["Rh", "1h", 0.5, 0.5, 0.5], ["Rh", "2s", 0.5, 0, 0.2519]], "relaxed_in": "r²SCAN", "before_relaxation": {"source": "a calculated one from the Alexandria database", "space_group": "Pmmm", "cell": {"a": 3.224, "b": 4.558, "c": 9.099}, "sites": [["Sc", "1a", 0, 0, 0], ["Sc", "1c", 0, 0, 0.5], ["Sc", "2r", 0, 0.5, 0.2456], ["Ru", "1f", 0.5, 0.5, 0], ["Rh", "1h", 0.5, 0.5, 0.5], ["Rh", "2s", 0.5, 0, 0.2518]]}}, "notes_on_the_results": {"notes": ["Another structure of this formula, one built by analogy with a form of Sc₄RuIr₃, in space group I4/mmm, lies 2 meV per atom below the crystal, which counts as a tie, and has nearly the same volume.", "The relaxed crystal is itself among the listed phases, one from Alexandria.", "No lower state came from starting with parallel spins."]}, "run_times": {"relaxation_and_ground_state": ["The learned potential PET-MAD, first guess at the structure, which DFT may not use (8 atoms): 11 s on 4 vCPUs (Intel Xeon).", "r²SCAN single point, 5 runs (8 atoms): from 7 s (240 k-points, light settings) to 17 s (640 k-points) on 4 vCPUs (AMD EPYC), summing to 67 s.", "r²SCAN relaxation (8 atoms, 288 k-points, 4 steps): 8 s on 16 vCPUs (AMD EPYC).", "r²SCAN single point with band energies (8 atoms, 324 k-points, bands at 294 k-points): 9 s on 16 vCPUs (AMD EPYC).", "Together these used 9.7 vCPU-minutes."]}}